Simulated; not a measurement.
{"formula": "IrN2", "space_group": "P2_1/c", "property": "Seebeck coefficient against doping and temperature", "of": {"carriers": "holes"}, "method": {"name": "Boltzmann equation at a constant relaxation time, on HSE06's bands with spin–orbit coupling, as our own script fitted them to its levels and r²SCAN's", "program": "The DFT code and BoltzTraP2 26.3.1", "known_error": "In our tests on 16 doped crystals with gaps under 1 eV in r²SCAN, it missed 66 measured coefficients by 20 μV/K in the median, and nine in ten by under 70."}, "notes": ["BoltzTraP2 interpolated the bands from 637 k-points that symmetry leaves distinct, and misses further points near the edges by about 1 meV.", "Each mass is that of one parabolic band with as many holes and the same conductivity or Seebeck coefficient. Those are of the holes alone, and count the undoped crystal's own among them.", "The values without an axis are for grains of all orientations side by side. In so low a symmetry the axes are the conductivity's principal ones, which are found anew at each doping and temperature.", "While one sign of carrier conducts, the coefficient depends on how the relaxation time changes with energy, and not on its length. The second set of values has scattering in proportion to the density of states, which in doped crystals missed measurements by more, nearly always falling short, and sometimes had the wrong sign.", "Doping only moves the Fermi level in the static crystal's bands, which is crude at 10²¹ per cm³. Phonon drag and polarons are left out, and whether the crystal can be so doped or so heated isn't calculated."], "caution": "Some of these results are doubtful; see the notes after them.", "values": {"net_doping_per_cm3": [1e+18, 1e+19, 1e+20, 1e+21], "seebeck_coefficient_microvolt_per_K": {"300 K": [488, 303, 173, 65], "600 K": [656, 460, 276, 119], "900 K": [646, 529, 336, 160]}, "seebeck_coefficient_with_scattering_by_density_of_states_microvolt_per_K": {"300 K": [368, 178, 46, 34], "600 K": [509, 314, 144, 61], "900 K": [573, 403, 218, 87]}, "seebeck_coefficient_by_axis_microvolt_per_K": {"best conducting": {"300 K": [462, 307, 191, 63], "600 K": [672, 476, 287, 117], "900 K": [665, 536, 341, 158]}, "second": {"300 K": [489, 276, 149, 70], "600 K": [637, 441, 262, 120], "900 K": [693, 521, 329, 158]}, "third": {"300 K": [560, 366, 175, 64], "600 K": [652, 455, 268, 122], "900 K": [520, 526, 336, 170]}}, "conductivity_over_relaxation_time_1e18_per_ohm_m_s": {"300 K": [0.056, 0.55, 5.0, 44], "600 K": [0.048, 0.47, 4.6, 41], "900 K": [0.05, 0.42, 4.2, 38]}, "conductivity_over_relaxation_time_by_axis_1e18_per_ohm_m_s": {"best conducting": {"300 K": [0.072, 0.7, 6.9, 69], "600 K": [0.067, 0.67, 6.7, 64], "900 K": [0.074, 0.63, 6.2, 58]}, "second": {"300 K": [0.071, 0.7, 5.4, 40], "600 K": [0.05, 0.49, 4.6, 39], "900 K": [0.048, 0.41, 4.0, 36]}, "third": {"300 K": [0.024, 0.25, 2.7, 21], "600 K": [0.026, 0.26, 2.5, 20], "900 K": [0.029, 0.23, 2.2, 20]}}, "undoped_seebeck_coefficient_microvolt_per_K": {"600 K": 518, "900 K": 373}, "undoped_seebeck_coefficient_with_scattering_by_density_of_states_microvolt_per_K": {"600 K": 846, "900 K": 558}, "undoped_seebeck_coefficient_by_axis_microvolt_per_K": {"best conducting": {"600 K": 612, "900 K": 440}, "second": {"600 K": -62, "900 K": -49}, "third": {"600 K": 949, "900 K": 691}}, "undoped_conductivity_over_relaxation_time_1e18_per_ohm_m_s": {"600 K": 0.00033, "900 K": 0.023}, "undoped_conductivity_over_relaxation_time_by_axis_1e18_per_ohm_m_s": {"best conducting": {"600 K": 0.00043, "900 K": 0.033}, "second": {"600 K": 0.00027, "900 K": 0.019}, "third": {"600 K": 0.00027, "900 K": 0.018}}, "undoped_carriers_of_each_sign_per_cm3": {"600 K": 5100000000000000.0, "900 K": 4.1e+17}, "fermi_level_below_the_valence_band_top_eV": {"300 K": [-0.07, -0.01, 0.08, 0.22], "600 K": [-0.23, -0.1, 0.02, 0.2], "900 K": [-0.41, -0.24, -0.05, 0.17]}, "conductivity_mass_in_electron_masses": {"300 K": [0.5, 0.51, 0.56, 0.65], "600 K": [0.59, 0.6, 0.61, 0.69], "900 K": [0.67, 0.67, 0.68, 0.75]}, "seebeck_mass_in_electron_masses": {"300 K": [0.96, 1.0, 1.6, 2.2], "600 K": [1.8, 1.8, 1.9, 2.2], "900 K": [2.1, 2.1, 2.1, 2.2]}, "highest_power_factor_over_relaxation_time_1e10_W_per_m_K2_s": {"300 K": 22, "600 K": 59, "900 K": 97}, "doping_at_that_power_factor_per_cm3": {"300 K": 4e+20, "600 K": 7e+20, "900 K": 1e+21}, "seebeck_coefficient_at_that_power_factor_microvolt_per_K": {"300 K": 105, "600 K": 138, "900 K": 160}, "gap_of_these_bands_eV": 1.1}, "structure": {"cell": {"a": 4.837, "b": 4.899, "c": 4.877, "beta": 108.02}, "sites": [["Ir", "4e", 0.2327, 0.0004, 0.2203], ["N", "4e", 0.185, 0.0977, 0.7999], ["N", "4e", 0.3249, 0.5869, 0.1585]], "relaxed_in": "r²SCAN", "starting_structure": "a calculated one from the Open Quantum Materials Database"}, "ground_state": {"method": "r²SCAN", "program": "dft", "energy_above_hull_meV_per_atom": 323, "magnetic_order": "none"}, "notes_on_the_results": {"notes": ["The bands are r²SCAN's, corrected by a fit to HSE06's own levels at 46 k-points. Near the edges the fit misses a point that is left out of it by about 4 meV, on average.", "The bands have a gap of 1.10 eV, against a gap of 0.46 eV in r²SCAN with spin–orbit coupling.", "Within 0.3 eV of their top, the valence bands have maxima at the zone-boundary point k = (0, 0.5, 0.5) (one valley), at a point near k = (0.48, 0, −0.33) (2 valleys, 0.07 eV lower), at the zone-boundary point k = (0, 0.5, 0.5) (one valley, 0.11 eV lower) and at the zone-boundary point k = (0.5, 0.5, 0) (one valley, shared by 2 bands, 0.17 eV lower). Here k is in the reciprocal axes of the conventional cell. Valleys with a barrier of under 15 meV between them count as one.", "The undoped crystal's own electrons and holes change the coefficient by 10 μV/K or more up to 10¹⁸ per cm³ at 900 K, and the second set's often at heavier doping and lower temperature too. Those values hang on the gap, and on giving electrons and holes the same relaxation time.", "The undoped values hang on the gap, and the coefficient above all on the assumption that electrons and holes have the same relaxation time. At 600 K they hold only for a perfect crystal, since a real one's defects can outnumber so few carriers. At 600 K the coefficient can be tens of μV/K off, since the sums count no state over 18 kT from the Fermi level. At 300 K the gap is too wide for the sums to give them.", "The highest power factor is sought among the dopings of 10¹⁷ to 10²¹ per cm³ that give the coefficient the carriers' own sign, and leave the Fermi level within 0.5 eV of the gap. At 900 K it is still rising at one of those limits.", "The remaining notes are on the crystal's structure and ground state.", "Learned potentials relaxed some other structures of this formula and put them higher, and DFT didn't calculate them, so one may still be lower.", "At its size, the gap in r²SCAN is typically 20 to 40% too narrow, by our tests, and can be under half the real one."]}, "run_times": {"this_property": ["r²SCAN+SOC single point with band energies, 9 runs (12 atoms, 150 k-points): from 9 s (bands at 14 k-points) to 29 s (bands at 132 k-points) on 16 vCPUs (AMD EPYC), summing to 2.8 min.", "Gaussian-process model of a hybrid's correction to the bands, 3 runs: 1 to 2 s each on 4 vCPUs (AMD EPYC), summing to 5 s.", "HSE06+SOC single point with band energies, 2 runs (12 atoms, 36 k-points, light settings): 73 s (bands at 14 k-points) and 87 s (bands at 18 k-points) on 16 vCPUs (AMD EPYC).", "BoltzTraP2, band interpolation and Boltzmann transport (12 atoms, 6 bands, 637 irreducible k-points): 10 s on 4 vCPUs (AMD EPYC).", "BoltzTraP2, band interpolation and search for valleys (12 atoms, 6 bands, 637 irreducible k-points): 8 s on 4 vCPUs (AMD EPYC).", "Together these used 88 vCPU-minutes."]}}